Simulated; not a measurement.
{"formula": "TiVSe3", "space_group": "R-3", "property": "magnetic ordering temperature, exchange couplings and magnons", "method": {"name": "r²SCAN linear response, with a classical Monte Carlo", "program": "The DFT code and UppASD 6.0.2"}, "notes": ["The spins are turned slightly, with all the electrons free to relax, and the energy is mapped on E = −Σ J e·e over pairs of unit vectors, so a positive J favours parallel spins.", "The magnons are from linear spin-wave theory without anisotropy.", "The Curie–Weiss temperature is much rougher than an ordering temperature, and can have the wrong sign where couplings compete.", "A coupling's neighbours are the number of such pairs that an atom of its first site has, on average.", "With the same couplings, quantum spins S would have mean-field and Curie–Weiss temperatures (S + 1)/S times as large as these classical ones.", "The remaining notes are on the crystal's structure and ground state.", "r²SCAN can choose the wrong magnetic order, or give one to a crystal that really has none."], "caution": "The crystal's structure or ground state is in some doubt; see the notes after the results.", "structure": {"cell": {"a": 6.389, "c": 17.527}, "sites": [["Ti", "6c", 0, 0, 0.1685], ["V", "6c", 0, 0, 0.3366], ["Se", "18f", -0.0042, 0.3262, 0.2495]], "relaxed_in": "r²SCAN", "starting_structure": "a calculated one from the Alexandria database"}, "values": {"neel_temperature_K": 201, "mean_field_temperature_K": 344, "curie_weiss_temperature_K": -270, "model_keeps_the_order": true, "magnon_bandwidth_meV": 68, "fastest_magnon_speed_km_per_s": 24, "slowest_magnon_speed_km_per_s": 16, "mean_spins_with_what_they_induce_μB": {"V": 2.7}, "chief_couplings": [{"pair": "V–V", "distance_Å": 3.69, "neighbours": 3, "spins": "opposed", "J_meV": -27.4}, {"pair": "V–V", "distance_Å": 5.73, "neighbours": 1, "spins": "parallel", "J_meV": 1.5}, {"pair": "V–V", "distance_Å": 6.91, "neighbours": 6, "spins": "opposed", "J_meV": 0.4}, {"pair": "V–V", "distance_Å": 7.01, "neighbours": 3, "spins": "parallel", "J_meV": 2.9}]}, "ground_state": {"method": "r²SCAN", "program": "dft", "energy_above_hull_meV_per_atom": 44, "magnetic_order": "antiferromagnetic"}, "notes_on_the_results": {"notes": ["In this calculation it is an insulator, with a gap of 0.33 eV. That is judged on a k-mesh, between whose points so narrow a gap may close. The moment on Ti (0.15 μB) counts as induced, and not as a spin. Induced moments are by Hirshfeld's partitioning.", "All of one atom's couplings add up to: V +89.0 meV. In such a sum each counts as positive where it favours this order. The model fades them out between 7 and 14 Å, and each sum is of the faded ones, though the chief couplings are given whole. In the model, parallel spins lie 79 meV per spin above this order, with the structure held.", "In the model this order is stable against every small turn, so no spiral, canting or other order lies lower.", "The response is on a k-mesh of 81 points, with a smearing of 0.05 eV.", "The remaining notes are on the crystal's structure and ground state.", "Calculated moments can open a gap as narrow as this crystal's in one that is really a metal, as r²SCAN's do in TaSe₂, though a real gap may also be wider."]}, "run_times": {"this_property": ["r²SCAN single point (20 atoms, 49 k-points, spin-polarised, light settings): 4 s on 16 vCPUs (AMD EPYC).", "r²SCAN single point with exchange couplings (20 atoms, 81 k-points, spin-polarised): 6.5 min on 16 vCPUs (Intel Xeon).", "UppASD, classical Heisenberg Monte Carlo temperature scan with the model's ground state and spin waves (4 spins and 220 couplings per cell, supercells of some thousands of spins): 2.2 min on 2 vCPUs (AMD EPYC).", "Together these used 1.8 vCPU-hours."]}}